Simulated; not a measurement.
{"formula": "CaNi2O4", "space_group": "P2/c", "property": "vacancy", "of": {"defect": "O vacancy", "site": ["O", "4g", 0.3029, 0.1838, 0.586], "charge": 0}, "method": {"name": "r²SCAN+U (U = 2.4 eV on Ni) supercell, relaxed in a fixed cell", "program": "dft", "known_error": ""}, "notes": ["It is in a ferrimagnetic supercell of 112 atoms that repeats every 11.5 Å.", "With a U, the energy of elemental O has a shift that is fitted to measured formation enthalpies.", "In the compound the chemical potential of O is at most its element's, and wherever it is lower, the vacancy costs less by as much.", "Only the neutral defect was calculated, though in a crystal with a gap a charged one may cost less.", "An element's sites are numbered in the order in which the structure lists them.", "The remaining notes are on the crystal's structure and ground state.", "In our tests on oxides, the gap in r²SCAN with a U missed measured ones by 0.5 eV on average, and was about as often too wide as too narrow.", "r²SCAN+U can choose the wrong magnetic order, or give one to a crystal that really has none."], "caution": "The crystal's structure or ground state is in some doubt; see the notes after the results.", "structure": {"cell": {"a": 5.842, "b": 4.942, "c": 11.935, "beta": 114.83}, "sites": [["Ca", "2e", 0, 0.1369, 0.25], ["Ca", "2f", 0.5, 0.5272, 0.25], ["Ni", "2a", 0, 0, 0], ["Ni", "2d", 0.5, 0, 0], ["Ni", "4g", 0.2418, 0.4961, 0.9916], ["O", "4g", 0.116, 0.3224, 0.0986], ["O", "4g", 0.1959, 0.1733, 0.9038], ["O", "4g", 0.3029, 0.1838, 0.586], ["O", "4g", 0.3862, 0.328, 0.3969]], "relaxed_in": "r²SCAN+U (U = 2.4 eV on Ni)", "starting_structure": "a calculated one from the Materials Project"}, "values": {"formation_energy_with_its_atom_put_in_its_element_eV": 1.91, "element_as": "O₂'s fitted energy", "change_of_net_moment_muB": 0.0}, "ground_state": {"method": "r²SCAN+U", "program": "dft", "energy_above_hull_meV_per_atom": 7, "magnetic_order": "ferrimagnetic", "kind_of_order_is_decided_in_this_method": false}, "notes_on_the_results": {"notes": ["Of the sites that DFT relaxed, the cheapest is O3.", "Relaxing moves the nearest atoms: 3 Ni by 0.08 Å outwards on average.", "The crystal's gap in r²SCAN+U is 0.73 eV, and the vacancy leaves no level deep in it, and no free electrons or holes. Its filled levels lie in the valence band or near it, so any electrons that it frees lie that low, which doesn't rule out a deep donor.", "Taken as a simple anion's, the vacancy frees two electrons. A U can hold them on single atoms, so relaxations were started with them on chosen atoms, and with none chosen. In the lowest, they go partly to 2 Ni at 1.9 Å from the empty site. The moment within those atoms' spheres is 1.6 μB, against 0.9 to 1.0 in the crystal. Every start ended in that state. Other placements may be lower.", "A learned potential (PET-OMat) gave DFT its first guesses, and found no other low minimum by pushing the atoms around this vacancy. Also relaxed: O2, 0.13 eV higher (its largest move is O's 0.19 Å); O1, 0.55 eV higher (its largest move is Ca's 0.22 Å); O4, 0.59 eV higher (its largest move is Ca's 0.34 Å and its shortest new contact is Ca–O at 2.96 Å).", "The remaining notes are on the crystal's structure and ground state.", "The magnetic order is undecided, since the lowest states are too close to rank with confidence."]}, "run_times": {"this_property": ["The learned potential PET-OMat, relaxations of a supercell with a vacancy (111 atoms, 4 defect positions): 2.1 min on 16 vCPUs (AMD EPYC).", "r²SCAN+U relaxation in a fixed cell, 14 runs (8 k-points, spin-polarised): from 1.8 min (111 atoms, 5 steps) to 18 min (111 atoms, 14 steps) on 16 vCPUs, summing to 98 min.", "r²SCAN+U single point, 4 runs (spin-polarised): from 26 s (28 atoms, 32 k-points) to 12 min (111 atoms, 32 k-points) on 16 vCPUs (Intel Xeon), summing to 23 min.", "Together these used 33 vCPU-hours.", "Its runs, timed or not, include those on the perfect crystal, but not any shared ones behind its element's energy."]}}